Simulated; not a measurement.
{"formula": "TiMoAs4", "space_group": "Cm", "property": "electric field gradients and quadrupole couplings", "method": {"name": "r²SCAN", "program": "dft", "known_error": "These runs use's own PAW data, which differ from the ground state's."}, "notes": ["The gradients are for atoms at rest. Vzz is the tensor's principal value of largest size. A coupling is the size of eQVzz/h, for the isotope's tabulated quadrupole moment Q (Stone, IAEA, INDC(NDS)-0833, 2021). A site's number counts its element's sites in the structure's order."], "caution": "Some of these results are doubtful; see the notes after them.", "structure": {"cell": {"a": 9.226, "b": 3.344, "c": 7.707, "beta": 119.42}, "sites": [["Ti", "2a", 0, 0, 0], ["Mo", "2a", 0.3122, 0, 0.3929], ["As", "2a", 0.0104, 0, 0.6632], ["As", "2a", 0.2973, 0, 0.7232], ["As", "2a", 0.5604, 0, 0.3009], ["As", "2a", 0.7559, 0, 0.0983]], "relaxed_in": "r²SCAN", "starting_structure": "a calculated one from the Open Quantum Materials Database"}, "values": {"sites": {"Ti": {"Vzz_1e21_V_per_m2": -2.33, "asymmetry": 0.0, "isotope": "49Ti", "quadrupole_coupling_size_MHz": 13.9, "highest_NQR_line_MHz": 2.98}, "Mo": {"Vzz_1e21_V_per_m2": -6.37, "asymmetry": 0.9, "isotope": "95Mo", "quadrupole_coupling_size_MHz": 3.39, "highest_NQR_line_MHz": 0.911}, "As1": {"Vzz_1e21_V_per_m2": -19.6, "asymmetry": 0.26, "Vzz_axis": "at 86° to its shortest bond (to As)", "isotope": "75As", "quadrupole_coupling_size_MHz": 147, "highest_NQR_line_MHz": 74.6}, "As2": {"Vzz_1e21_V_per_m2": 16.4, "asymmetry": 0.8, "Vzz_axis": "at 15° to its shortest bond (to As)", "isotope": "75As", "quadrupole_coupling_size_MHz": 123, "highest_NQR_line_MHz": 67.7}, "As3": {"Vzz_1e21_V_per_m2": -9.92, "asymmetry": 0.0, "Vzz_axis": "at 87° to its shortest bond (to Mo)", "isotope": "75As", "quadrupole_coupling_size_MHz": 74.6, "highest_NQR_line_MHz": 37.3}, "As4": {"Vzz_1e21_V_per_m2": -8.49, "asymmetry": 0.29, "Vzz_axis": "towards a neighbouring Ti", "isotope": "75As", "quadrupole_coupling_size_MHz": 63.8, "highest_NQR_line_MHz": 32.3}}}, "ground_state": {"method": "r²SCAN", "program": "dft", "energy_above_hull_meV_per_atom": 0, "magnetic_order": "none"}, "notes_on_the_results": {"notes": ["By Löwdin's projections in the DFT code, As1's p orbital along the axis of Vzz holds 1.32 electrons, and the two across it 1.03 each on average; As2's p orbital along the axis of Vzz holds 0.97 electrons, and the two across it 1.24 each on average; As3's p orbital along the axis of Vzz holds 1.26 electrons, and the two across it 1.11 each on average. These counts move charge from anions to cations, so they compare only between sites with like neighbours, and to about 0.03 electron. In our tests such counts followed large changes of a gradient, but not always those of about 10%.", "At Ti and Mo, a coarser mesh of k-points may change the gradient by up to a quarter, or by 0.04 × 10²¹ V/m² where it is small.", "Where the asymmetry is near 1, Vzz's sign and axis say little.", "The remaining notes are on the crystal's structure and ground state.", "The ground state's bands, in r²SCAN, touch or overlap only slightly, and that functional can close a real gap."]}, "run_times": {"this_property": ["r²SCAN single point with electric field gradients (6 atoms, 3,750 k-points): 6.2 min on 4 vCPUs (Intel Xeon).", "r²SCAN single point with electric field gradients on a coarser k-mesh as a check (6 atoms, 1,920 k-points): 91 s on 4 vCPUs (Intel Xeon).", "r²SCAN single point (6 atoms, 810 k-points): 48 s on 4 vCPUs (AMD EPYC).", "Together these used 34 vCPU-minutes."]}}